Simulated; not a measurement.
{"formula": "Pt4B", "space_group": "I4_1/amd", "property": "orbital make-up of the electronic states", "method": {"name": "r²SCAN, with Löwdin's projections of the states", "program": "our DFT code", "known_error": "In our tests on 61 crystals, our DFT code and VASP agreed within 0.05 eV on a centre and 1 point on a share nine times in ten, but another choice of orbitals often changes a share by 10 to 60% of itself, and typically moves a centre by 0.1 eV, or by 0.3 for an early metal's d and 0.7 for a metal's p."}, "notes": ["Our DFT code projects the states on free atoms' orbitals, made orthogonal by Löwdin's method, and our own script averages over energy, so counts and shares are approximate.", "A shell's centre is the mean energy of the middle 80% of its filled states, over all its element's atoms, and its marks are the means around their 10% and 90% points. Its count includes its share of the bonds, so a formally empty shell has one too.", "Energies are from the Fermi level, and states are counted down to −12 eV, or −17 for B 2p. A shell may have gaps between its marks, so its centre is a mean and needn't be a level. Weight in a distant band can pull a mark far out, and the centre too.", "Densities of states are of both spins, and are converged to about 5%, except beside narrow peaks and in dips. Those at the Fermi level are averaged over about 0.1 eV, so beside a steep edge they take in its tail.", "The rest of the states lies in shells that aren't named, such as most elements' outer s, or in no orbital, as between the atoms. Most metals' empty p shells aren't projected on, so their neighbours' counts and shares take in part of that weight.", "These states are calculated without spin–orbit coupling, which would split Pt 5d."], "values": {"filled_shells": {"Pt 5d": {"electrons_per_atom": 8.9, "centre_eV": -3.32, "lower_mark_eV": -6.2, "upper_mark_eV": -0.8}, "B 2p": {"electrons_per_atom": 2.4, "centre_eV": -5.86, "lower_mark_eV": -7.6, "upper_mark_eV": -2.6}}, "states_at_the_fermi_level_per_eV_per_atom": 0.47, "mean_states_per_eV_per_atom_in_ranges_from_the_fermi_level": {"−1.5 to 0 eV": 1.01, "−0.3 to 0 eV": 0.83, "0 to 0.3 eV": 0.38, "0 to 1.5 eV": 0.33}, "shares_at_the_fermi_level_percent": {"Pt 5d": 82, "B 2p": 4, "the rest": 14}, "states_at_the_fermi_level_per_eV_per_atom_of_its_element": {"Pt 5d": 0.48, "B 2p": 0.097}}, "structure": {"origin_choice": 2, "cell": {"a": 7.164, "c": 5.54}, "sites": [["Pt", "16h", 0, 0.0171, 0.2477], ["B", "4a", 0, 0.75, 0.125]], "relaxed_in": "r²SCAN", "starting_structure": "a calculated one from the Alexandria database"}, "ground_state": {"method": "r²SCAN", "program": "our DFT code", "energy_above_hull_meV_per_atom": 93, "magnetic_order": "none"}, "notes_on_the_results": {"notes": ["Within 1.5 eV of the Fermi level the density of states, per eV and atom and averaged over about 0.1 eV, is highest (1.26) at −0.40 eV. Within 1.5 eV of the Fermi level it is lowest (0.25) at +1.15 eV.", "The remaining notes are on the crystal's structure and ground state.", "Another structure of this formula, one from our own calculations in space group Pmma, lies 77 meV per atom below the crystal."]}, "run_times": {"this_property": ["Our DFT code, r²SCAN single point with density of states (10 atoms, 8×8×8 k-mesh, 15×15×15 k-mesh for the density of states): 16 s on 16 vCPUs (AMD EPYC)."]}}